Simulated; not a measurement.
{"formula": "SrLa2GeN4", "space_group": "Cmcm", "property": "orbital make-up of the electronic states", "method": {"name": "r²SCAN, with Löwdin's projections of the states", "program": "our DFT code", "known_error": "In our tests on 61 crystals, our DFT code and VASP agreed within 0.05 eV on a centre and 1 point on a share nine times in ten, but another choice of orbitals often changes a share by 10 to 60% of itself, and typically moves a centre by 0.1 eV, or by 0.3 for an early metal's d and 0.7 for a metal's p."}, "notes": ["Our DFT code projects the states on free atoms' orbitals, made orthogonal by Löwdin's method, and our own script averages over energy, so counts and shares are approximate.", "A shell's centre is the mean energy of the middle 80% of its filled states, over all its element's atoms, and its marks are the means around their 10% and 90% points. Its count includes its share of the bonds, so a formally empty shell has one too.", "What a shell has below the lowest energy that is counted, as in the 2s bands of N, O and F, is left out, so its count can be short.", "Energies are from the valence-band top, and states are counted down to −12 eV, or −17 for Ge 4s. A shell may have gaps between its marks, so its centre is a mean and needn't be a level. Weight in a distant band can pull a mark far out, and the centre too.", "The shares of the highest filled and the lowest empty state are means over any states that are degenerate with them. Those within 0.3 eV can differ, since a flatter band nearby can outweigh that state.", "The rest of the states lies in shells that aren't named, such as most elements' outer s, or in no orbital, as between the atoms. Most metals' empty p shells aren't projected on, so their neighbours' counts and shares take in part of that weight.", "The empty d shell of Sr is projected on for the shares, and not for the counts.", "The d shells of Sr and La are wide enough to take in part of the neighbours' states, so their weight in the filled states can be too high.", "The f shell of La is empty in the free atom, so its count is mixed in from other states, and its weight in the filled states depends much on the projection.", "r²SCAN puts the empty f levels of La too low, so their share of the lowest empty states can be too high."], "structure": {"cell": {"a": 3.573, "b": 12.433, "c": 12.392}, "sites": [["Sr", "4c", 0, 0.0954, 0.25], ["La", "8f", 0, 0.3698, 0.041], ["Ge", "4c", 0, 0.8173, 0.25], ["N", "4a", 0, 0, 0], ["N", "4c", 0, 0.4093, 0.25], ["N", "8f", 0, 0.266, 0.6287]], "relaxed_in": "r²SCAN", "starting_structure": "a calculated one from the Alexandria database"}, "values": {"filled_shells": {"La 5d": {"electrons_per_atom": 1.5, "centre_eV": -2.19, "lower_mark_eV": -6.6, "upper_mark_eV": -0.7}, "La 4f": {"electrons_per_atom": 0.2, "centre_eV": -1.29, "lower_mark_eV": -4.7, "upper_mark_eV": -0.4}, "Ge 4s": {"electrons_per_atom": 1.0, "centre_eV": -9.61, "lower_mark_eV": -16.0, "upper_mark_eV": -6.0}, "Ge 4p": {"electrons_per_atom": 1.3, "centre_eV": -3.74, "lower_mark_eV": -5.4, "upper_mark_eV": -2.6}, "N 2p": {"electrons_per_atom": 4.1, "centre_eV": -1.86, "lower_mark_eV": -4.3, "upper_mark_eV": -0.5}}, "shares_within_0.3_eV_of_the_valence_band_top_percent": {"N 2p": 76, "La 5d": 8, "Sr 4d": 3, "La 4f": 3, "the rest": 9}, "shares_within_0.3_eV_of_the_conduction_band_bottom_percent": {"Ge 4p": 19, "N 2p": 19, "La 5d": 17, "Sr 4d": 15, "Ge 4s": 11, "La 4f": 3, "the rest": 16}, "shares_of_the_highest_filled_state_percent": {"N 2p": 78, "La 5d": 6, "Sr 4d": 5, "La 4f": 2, "the rest": 8}, "shares_of_the_lowest_empty_state_percent": {"Ge 4p": 22, "N 2p": 16, "Ge 4s": 11, "La 5d": 10, "La 4f": 3, "the rest": 38}}, "ground_state": {"method": "r²SCAN", "program": "our DFT code", "energy_above_hull_meV_per_atom": 95, "magnetic_order": "none"}, "notes_on_the_results": {"notes": ["The remaining notes are on the crystal's structure and ground state.", "At its size, the gap in r²SCAN is typically 20 to 40% too narrow, by our tests, and can be under half the real one."]}, "run_times": {"this_property": ["Our DFT code, r²SCAN single point with density of states, 2 runs (16 atoms, 243 k-points, 1,280-point k-mesh for the density of states): 44 to 47 s each on 16 vCPUs (AMD EPYC).", "Of these, the runs added for the analysis of the shells (methods run: r²SCAN) used 12 vCPU-minutes.", "Of these, the runs added for the analysis of the band edges (methods run: r²SCAN) used 13 vCPU-minutes.", "A calculation may also rest on runs that weren't added for it."]}}